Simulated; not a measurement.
{"formula": "Y12SnSi4S28", "space_group": "P1", "property": "relaxed structure and formation energy", "method": {"name": "r²SCAN", "program": "dft", "known_error": "On compounds other than oxides and halides in our tests, it missed measured formation enthalpies by 0.06 eV per atom and volumes by 1.6% on average. Its competing phases and elements may have used any of our builds. Put on one zero, their energies agreed within 0.13 meV per atom in nine of ten, but about one magnetic run in fifty ended in another state."}, "notes": ["A learned potential took the relaxation's first steps, and DFT finished it. No distortion of lower symmetry was looked for, except any that an order of spins or orbitals brings, so the crystal may be unstable against one.", "The values with spin–orbit coupling rest on a further run, with no atom moved. All the others leave it out.", "The hull is built from a list of measured and predicted phases of these elements, in the same method. Most of those were relaxed by a learned potential and then loosely by DFT, which in a few left the potential's cell as it was.", "In our tests the cohesive energies of 22 transition metals missed by 0.4 eV per atom on average, and a compound carries its elements' errors in proportion.", "A label such as Y1 counts that element's sites, in the structure's order.", "Our list of phases has no other structure of this formula, so none was compared.", "The gap in r²SCAN is typically 20 to 30% too narrow, by our tests."], "caution": "Some of these results are doubtful; see the notes after them.", "values": {"formation_energy_eV_per_atom": -1.839, "energy_above_hull_meV_per_atom": 5, "cohesive_energy_eV_per_atom": 5.26, "band_gap_eV": 1.99, "density_g_per_cm3": 3.79, "volume_Å3_per_atom": 21.39, "magnetic_order": "none", "formation_energy_with_spin_orbit_eV_per_atom": -1.839, "band_gap_with_spin_orbit_eV": 1.99, "dimensions_of_bonding": 3, "is_polar": true, "nearest_neighbours_Å": {"Si–S": 2.1, "Sn–S": 2.51, "Y–S": 2.68}, "neighbours": {"Y1, Y4, Y5, Y7 and Y10": "8 S at 2.68 to 3.10 Å", "Y2, Y3, Y6, Y8 and Y9": "8 S (7 at 2.69 to 3.02 and 1 at 3.36 to 3.55 Å) [more S from 4.01 Å]", "Y11": "8 S (7 at 2.75 to 2.89 and 1 at 3.34 Å)", "Y12": "8 S at 2.70 to 3.17 Å", "Sn": "6 S at 2.51 to 2.56 Å [SnS₆ octahedron, angles 84 to 96°]", "Si1, Si2, Si3 and Si4": "4 S at 2.10 to 2.14 Å [SiS₄ tetrahedron, angles 102 to 116°]", "S1, S3, S18, S20, S24 and S26": "1 Sn at 2.51 to 2.56 Å and 4 Y (3 at 2.79 to 2.90 and 1 at 3.34 to 3.55 Å)", "S2, S17 and S25": "4 Y at 2.68 to 3.00 Å", "S4, S19 and S23": "4 Y at 2.69 to 3.04 Å", "S5, S6, S7, S8, S9, S10, S11, S12, S13, S14, S15, S16, S21, S22, S27 and S28": "1 Si at 2.10 to 2.14 Å and 3 Y at 2.71 to 3.17 Å"}, "shortest_distances_of_other_pairs_Å": {"Y–Sn": 3.42, "Y–Si": 3.45, "Y–Y": 3.96}, "lowest_mixture_of_other_formulas": [{"formula": "Y4Si3S12", "space_group": "P2_1/c", "share_of_atoms": 0.563, "formation_energy_eV_per_atom": -1.633, "structure_is_by_analogy": true}, {"formula": "Y2S3", "space_group": "Ia-3", "share_of_atoms": 0.37, "formation_energy_eV_per_atom": -2.408, "structure_is_by_analogy": true}, {"formula": "SnS2", "space_group": "P-3m1", "share_of_atoms": 0.067, "formation_energy_eV_per_atom": -0.492, "structure_is_from": "the Materials Project"}], "energy_above_that_mixture_meV_per_atom": 5}, "structure": {"cell": {"a": 9.852, "b": 11.456, "c": 11.383, "alpha": 120.12, "beta": 115.61, "gamma": 90.01}, "sites": [["Y", "1a", 0, 0, 0], ["Y", "1a", -0.0003, 0.5346, 0.02], ["Y", "1a", 0.0909, 0.821, 0.5885], ["Y", "1a", 0.1038, 0.3024, 0.6087], ["Y", "1a", 0.2135, 0.9355, 0.3634], ["Y", "1a", 0.2386, 0.4638, 0.3782], ["Y", "1a", 0.5014, 0.0505, 0.1004], ["Y", "1a", 0.5195, 0.5811, 0.112], ["Y", "1a", 0.6417, 0.211, 0.8691], ["Y", "1a", 0.6484, 0.6973, 0.8915], ["Y", "1a", 0.7305, 0.5067, 0.4656], ["Y", "1a", 0.7418, 0.9831, 0.457], ["Sn", "1a", 0.8707, 0.2287, 0.2383], ["Si", "1a", 0.2014, 0.7518, 0.8961], ["Si", "1a", 0.2056, 0.2632, 0.9161], ["Si", "1a", 0.536, 0.3427, 0.5693], ["Si", "1a", 0.5367, 0.8466, 0.5737], ["S", "1a", 0.0199, 0.4698, 0.4844], ["S", "1a", 0.0354, 0.0056, 0.503], ["S", "1a", 0.1233, 0.1594, 0.3305], ["S", "1a", 0.1251, 0.6667, 0.336], ["S", "1a", 0.2014, 0.5718, 0.9019], ["S", "1a", 0.2044, 0.0759, 0.9092], ["S", "1a", 0.2805, 0.9379, 0.1245], ["S", "1a", 0.2931, 0.453, 0.1408], ["S", "1a", 0.3388, 0.7831, 0.807], ["S", "1a", 0.3552, 0.2986, 0.8387], ["S", "1a", 0.3914, 0.4565, 0.6531], ["S", "1a", 0.3963, 0.9648, 0.6596], ["S", "1a", 0.451, 0.8047, 0.3459], ["S", "1a", 0.4511, 0.3054, 0.3426], ["S", "1a", 0.5314, 0.1546, 0.56], ["S", "1a", 0.5417, 0.6672, 0.5834], ["S", "1a", 0.6071, 0.8225, 0.1408], ["S", "1a", 0.6246, 0.3, 0.1414], ["S", "1a", 0.7096, 0.4898, 0.9823], ["S", "1a", 0.7093, 0.9869, 0.9843], ["S", "1a", 0.7628, 0.4869, 0.7103], ["S", "1a", 0.7643, 0.9914, 0.7161], ["S", "1a", 0.7739, 0.6973, 0.3974], ["S", "1a", 0.7754, 0.1937, 0.3983], ["S", "1a", 0.9631, 0.787, 0.0718], ["S", "1a", 0.9673, 0.2744, 0.0883], ["S", "1a", 0.9775, 0.2671, 0.7765], ["S", "1a", 0.9766, 0.7544, 0.7484]], "relaxed_in": "r²SCAN", "before_relaxation": {"source": "a guess, made by putting other elements into another crystal's structure, and relaxing or resizing it with learned potentials", "space_group": "P1", "cell": {"a": 9.913, "b": 11.296, "c": 11.397, "alpha": 119.61, "beta": 115.74, "gamma": 90.02}, "sites": [["Y", "1a", 0, 0, 0], ["Y", "1a", 0.0006, 0.531, 0.0209], ["Y", "1a", 0.0981, 0.817, 0.5895], ["Y", "1a", 0.1134, 0.3049, 0.6117], ["Y", "1a", 0.217, 0.9332, 0.3624], ["Y", "1a", 0.2439, 0.4604, 0.3783], ["Y", "1a", 0.5074, 0.0558, 0.1105], ["Y", "1a", 0.5275, 0.581, 0.1204], ["Y", "1a", 0.6434, 0.2088, 0.8735], ["Y", "1a", 0.6502, 0.6991, 0.8973], ["Y", "1a", 0.7397, 0.5072, 0.4736], ["Y", "1a", 0.7523, 0.9852, 0.4641], ["Sn", "1a", 0.8759, 0.2391, 0.2424], ["Si", "1a", 0.2079, 0.7543, 0.9028], ["Si", "1a", 0.21, 0.2631, 0.9175], ["Si", "1a", 0.5416, 0.3433, 0.5745], ["Si", "1a", 0.5415, 0.8467, 0.5763], ["S", "1a", 0.0297, 0.4797, 0.489], ["S", "1a", 0.0431, 0.0076, 0.5048], ["S", "1a", 0.1258, 0.1661, 0.3293], ["S", "1a", 0.1311, 0.6685, 0.3362], ["S", "1a", 0.2075, 0.5716, 0.9074], ["S", "1a", 0.2086, 0.0742, 0.9116], ["S", "1a", 0.2826, 0.9403, 0.1292], ["S", "1a", 0.2949, 0.452, 0.1417], ["S", "1a", 0.3475, 0.7881, 0.8172], ["S", "1a", 0.361, 0.2993, 0.8425], ["S", "1a", 0.3958, 0.4568, 0.6551], ["S", "1a", 0.3989, 0.9632, 0.659], ["S", "1a", 0.4589, 0.8065, 0.3503], ["S", "1a", 0.4595, 0.3063, 0.3485], ["S", "1a", 0.5366, 0.1534, 0.5646], ["S", "1a", 0.5472, 0.6661, 0.5873], ["S", "1a", 0.6134, 0.8286, 0.1488], ["S", "1a", 0.629, 0.3115, 0.1498], ["S", "1a", 0.7112, 0.4929, 0.9854], ["S", "1a", 0.7112, 0.9981, 0.9907], ["S", "1a", 0.7667, 0.4892, 0.7172], ["S", "1a", 0.768, 0.9927, 0.7205], ["S", "1a", 0.782, 0.7034, 0.4055], ["S", "1a", 0.7866, 0.2042, 0.4054], ["S", "1a", 0.9639, 0.7894, 0.0725], ["S", "1a", 0.9689, 0.2811, 0.0877], ["S", "1a", 0.9834, 0.2665, 0.7758], ["S", "1a", 0.9838, 0.7553, 0.7528]]}}, "notes_on_the_results": {"notes": ["Through its 8 S, each Y shares faces with 2 Y and 0 to 1 Sn, edges with 4 Y and 1 Si, and corners with 6 Y, 0 to 1 Sn and 2 Si. Through its 6 S, Sn shares faces with 6 Y, and corners with 6 Y. Through its 4 S, each Si shares edges with 3 Y, and corners with 6 Y.", "The formation energy is relative to hcp Y (ferromagnetic in r²SCAN, unlike the real metal; the moments lower that metal by about 40 meV per Y atom), grey Sn, diamond Si and orthorhombic S₈.", "The Y₂S₃ in the mixture lies 9 meV per atom below a measured form, which is in space group P2_1/m (COD 4030479).", "The relaxed crystal is itself among the listed phases, one built by analogy with a form of La₁₂SnSi₄S₂₈.", "No moments survive from a start with parallel spins.", "Whether the band gap is direct is left open, since the calculated cell is nearly 2 copies of a smaller one, whose bands it folds together."]}, "run_times": {"relaxation_and_ground_state": ["The learned potential PET-MAD, first guess at the structure, which DFT may not use (45 atoms): 15 s on 4 vCPUs (Intel Xeon).", "r²SCAN single point, 3 runs (45 atoms): from 10 s (8 k-points) to 40 s (48 k-points) on 16 vCPUs (AMD EPYC), summing to 73 s.", "r²SCAN relaxation (45 atoms, 12 k-points, 7 steps): 33 s on 16 vCPUs (AMD EPYC).", "r²SCAN single point with band energies, 3 runs (45 atoms, 12 k-points): from 30 s (bands at 15 k-points) to 80 s (bands at 82 k-points) on 16 vCPUs (AMD EPYC), summing to 2.4 min.", "r²SCAN+SOC single point with band energies (45 atoms, 8 k-points, bands at 11 k-points): 84 s on 16 vCPUs (AMD EPYC).", "Together these used 90 vCPU-minutes."]}}